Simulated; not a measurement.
{"formula": "Ni3GeP", "space_group": "Cm", "property": "plasma frequency and Fermi velocity", "method": {"name": "r²SCAN", "program": "The DFT code and BoltzTraP2 26.3.1", "known_error": "In our tests on 28 metals, its plasma frequencies missed the measured ones by 13% in the median and were mostly too high, most of all in the magnets Fe and FeSn, at 1.7 and 2.6 times the measured."}, "notes": ["BoltzTraP2 interpolated the bands from 1334 irreducible k-points. The sums over the Fermi surface are at 300 K, without spin–orbit coupling. The plasma frequency is Drude's, unscreened. All electrons are taken to have one mean free path λ, which isn't calculated. Correlations that make electrons heavier are left out."], "values": {"plasma_frequency_eV": 3.66, "rms_fermi_velocity_1e5_m_per_s": 3.56, "resistivity_times_mean_free_path_1e-16_ohm_m2": 14.4, "lowest_plasma_frequency_eV": 2.98, "highest_plasma_frequency_eV": 4.32, "resistivity_times_mean_free_path_along_best_axis_1e-16_ohm_m2": 11.4, "resistivity_times_mean_free_path_along_worst_axis_1e-16_ohm_m2": 18.8}, "structure": {"cell": {"a": 12, "b": 3.348, "c": 6.028, "beta": 94.73}, "sites": [["Ni", "2a", 0, 0, 0], ["Ni", "2a", 0.0218, 0, 0.4273], ["Ni", "2a", 0.207, 0, 0.2802], ["Ni", "2a", 0.3255, 0, 0.9232], ["Ni", "2a", 0.6574, 0, 0.8846], ["Ni", "2a", 0.8176, 0, 0.5887], ["Ge", "2a", 0.4694, 0, 0.6825], ["Ge", "2a", 0.8409, 0, 0.2015], ["P", "2a", 0.19, 0, 0.6465], ["P", "2a", 0.5767, 0, 0.2056]], "relaxed_in": "r²SCAN", "starting_structure": "a calculated one from the Alexandria database"}, "ground_state": {"method": "r²SCAN", "program": "dft", "energy_above_hull_meV_per_atom": 88, "magnetic_order": "none"}, "notes_on_the_results": {"notes": ["The plasma frequency is 4.32 eV along b, 3.57 at 13° from the normal to the bc plane and 2.98 at 13° from c, with a root mean square of 3.66. On their own k-mesh, these sums have 0.49 states per eV and atom at the Fermi level.", "The resistivity times λ is 11.4 × 10⁻¹⁶ Ω m² along b, 15.0 at 15° from the normal to the bc plane and 18.8 at 15° from c, with a harmonic mean of 14.4."]}, "run_times": {"this_property": ["r²SCAN single point with band energies, 6 runs (10 atoms, 384 k-points): from 10 s (bands at 180 k-points) to 43 s (bands at 667 k-points) on 16 vCPUs, summing to 2.1 min.", "BoltzTraP2, band interpolation and Boltzmann transport, 3 runs (10 atoms, 5 bands): from 4 s (180 irreducible k-points) to 10 s (1,334 irreducible k-points) on 4 vCPUs (AMD EPYC), summing to 19 s.", "Together these used 35 vCPU-minutes."]}}